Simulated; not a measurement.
{"formula": "Sr5Se7", "space_group": "P-1", "property": "Bader charges", "method": {"name": "r²SCAN+rVV10, with Bader's analysis of the density", "program": "our DFT code", "known_error": "In our tests on over 100 crystals, our DFT code's and VASP's mean charges of an element differed by 0.01 e in the median, and by about 0.3 e at most, in perchlorates, where our DFT code's match a calculation with all the electrons."}, "notes": ["Sites are numbered by element in the order of the structure's list, and are given only where an element's atoms differ by 0.05 e or more.", "A Bader charge is not an oxidation state: in a salt it's usually smaller, and in an alloy it also counts how the atoms share the space.", "Our own script averages the atoms' charges, and gives any maximum of the density on a bond between two like atoms of a non-metal or metalloid to those atoms.", "The remaining notes are on the crystal's structure and ground state.", "The gap in r²SCAN+rVV10 is typically 20 to 30% too narrow, by our tests."], "structure": {"cell": {"a": 4.536, "b": 8.583, "c": 10.202, "alpha": 84.48, "beta": 76.47, "gamma": 77.69}, "sites": [["Sr", "1a", 0, 0, 0], ["Sr", "2i", 0.0318, 0.2476, 0.5854], ["Sr", "2i", 0.3081, 0.5711, 0.8193], ["Se", "1h", 0.5, 0.5, 0.5], ["Se", "2i", 0.1223, 0.6612, 0.125], ["Se", "2i", 0.3299, 0.1635, 0.1624], ["Se", "2i", 0.3999, 0.0128, 0.3681]], "relaxed_in": "r²SCAN+rVV10", "starting_structure": "a calculated one from the Alexandria database"}, "values": {"mean_charges_e": {"Sr": 1.51, "Se": -1.08}, "charges_of_unlike_sites_e": {"Se1": -1.53, "Se2": -1.45, "Se3": -0.84, "Se4": -0.73}, "mean_basin_volumes_Å3": {"Sr": 20.2, "Se": 39.4}}, "ground_state": {"method": "r²SCAN+rVV10", "program": "our DFT code", "energy_above_hull_meV_per_atom": 121, "magnetic_order": "none"}, "run_times": {"this_property": ["Our DFT code, r²SCAN+rVV10 single point with Bader charges (12 atoms, 126 k-points): 19 s on 16 vCPUs (AMD EPYC)."]}}